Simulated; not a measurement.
{"formula": "Cs3MnF6", "space_group": "I4/mmm", "property": "refractive index and optical absorption", "method": {"name": "r²SCAN+U by independent particles, moved to HSE06's gap, without excitons, local fields, phonons or spin–orbit coupling", "program": "dft", "known_error": "We have no test on magnets, and in our tests on 54 other crystals with direct gaps over 1.2 eV, it missed the refractive index measured below the gap by 3% on average."}, "notes": ["The onsets share the error of HSE06's gap. In our tests on 44 magnetic insulators of 3d metals, HSE06 missed the measured gap, mostly an edge of absorption, by 0.7 eV on average, and was usually too wide.", "Coordinates of k are in the reciprocal axes of the conventional cell.", "The remaining notes are on the crystal's structure and ground state.", "In our tests on five chlorides and bromides, the gap in r²SCAN with a U was up to 1.5 eV too narrow. We have tested no fluoride, whose gap may be several eV too narrow.", "r²SCAN+U can choose the wrong magnetic order, or give one to a crystal that really has none."], "caution": "Some of these results are doubtful; see the notes after them.", "structure": {"cell": {"a": 6.59, "c": 9.779}, "sites": [["Cs", "2a", 0, 0, 0], ["Cs", "4d", 0, 0.5, 0.25], ["Mn", "2b", 0, 0, 0.5], ["F", "4e", 0, 0, 0.2855], ["F", "8h", 0.2993, 0.2993, 0]], "relaxed_in": "r²SCAN+U (U = 1.7 eV on Mn)", "starting_structure": "a calculated one, made by putting other elements into a structure from the Materials Project or the Crystallography Open Database and relaxing it with the learned potential PET-OMat"}, "values": {"refractive_index_at_long_wavelengths": 1.51, "electronic_permittivity": 2.29, "refractive_index_at_589_nm": 1.52, "refractive_index_at_589_nm_by_polarisation": {"across c": 1.54, "along c": 1.49}, "birefringence_at_long_wavelengths": 0.04, "birefringence_at_589_nm": 0.044, "abbe_number": 65, "onset_of_direct_absorption_at_1_per_μm_eV": 3.64, "onset_above_band_gap_eV": 0.18, "onset_of_direct_absorption_at_10_per_μm_eV": 6.94, "direct_absorption_at_589_nm_per_μm": 0, "efficiency_of_an_ideal_solar_cell_0.5_μm_thick_by_direct_absorption_percent": 0.5}, "ground_state": {"method": "r²SCAN+U", "program": "dft", "energy_above_hull_meV_per_atom": 16, "magnetic_order": "ferromagnetic", "kind_of_order_is_decided_in_this_method": false}, "notes_on_the_results": {"notes": ["Every transition is moved up by 1.82 eV, which makes the least direct gap 3.55 eV, as in HSE06. The band gap in HSE06 is 3.47 eV, and without phonons nothing is absorbed between the two.", "The transition across r²SCAN+U's least direct gap, at a point near k = (0, 0, 0.51), is forbidden or nearly so: its Kane energy 2|p|²/m is under 0.01 eV. No transition at that point up to 3.0 eV higher has a mean Kane energy of 1 eV.", "Some polarisation reaches 1 per μm at 3.61 eV, but from 3.84 to 6.06 eV none does, and only at 7.84 eV do they all. By axis, it is first reached at 3.61 eV across c and 7.84 eV along c. In between, the strongest absorption falls back to 0.00 per μm, at 4.03 eV.", "Up to 11 eV, the mean ε₂, smoothed by 0.1 eV, has 6 peaks, of which the lowest in energy and the most prominent are 0.15 at 6.3 eV, 0.95 at 7.1 eV, 1.0 at 7.9 eV and 1.4 at 9.4 eV.", "The shift exceeds the gap that it corrects, so the strength of the absorption near the edge is uncertain. Where that absorption is strong, the index is uncertain too, even at long wavelengths. In a magnet one shift for all transitions is crude, and those within an ion's own shell, which colour many such crystals, are missing.", "A weaker band lies below the main absorption, and the onset at 1 per μm may be either's.", "The remaining notes are on the crystal's structure and ground state.", "Another structure of this formula, one built by analogy in space group P4/mnc, lies 8 meV per atom below the crystal.", "The magnetic order is undecided, since the lowest states are too close to rank with confidence."]}, "run_times": {"this_property": ["HSE06 single point with band energies (10 atoms, 75 k-points, bands at 7 k-points, spin-polarised): 34 s on 16 vCPUs (Intel Xeon).", "r²SCAN+U single point with independent-particle optics (10 atoms, 6×6×6 k-mesh, 90 bands, k·p interpolation between the k-points, spin-polarised): 61 s on 4 vCPUs (Intel Xeon).", "r²SCAN+U single point with independent-particle optics (10 atoms, 6×6×6 k-mesh, 1 k-point for the optics, 22 empty bands, spin-polarised): 43 s on 4 vCPUs (Intel Xeon).", "Together these used 16 vCPU-minutes."]}}